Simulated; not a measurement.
{"formula": "Hf4ZrN4", "space_group": "I4/m", "property": "Bader charges", "method": {"name": "r²SCAN, with Bader's analysis of the density", "program": "our DFT code", "known_error": "In our tests on over 100 crystals, our DFT code's and VASP's mean charges of an element differed by 0.01 e in the median, and by about 0.3 e at most, in perchlorates, where our DFT code's match a calculation with all the electrons."}, "notes": ["A Bader charge is not an oxidation state: in a salt it's usually smaller, and in an alloy it also counts how the atoms share the space.", "Our own script averages the atoms' charges, and gives any maximum of the density on a bond between two like atoms of a non-metal or metalloid to those atoms.", "Electrons between the atoms, as in an electride, count as an atom's unless the density has a maximum there.", "The values leave out spin–orbit coupling."], "structure": {"cell": {"a": 7.207, "c": 4.5}, "sites": [["Hf", "8h", 0.1923, 0.3934, 0], ["Zr", "2a", 0, 0, 0], ["N", "8h", 0.1008, 0.6932, 0]], "relaxed_in": "r²SCAN", "starting_structure": "a calculated one from the Alexandria database"}, "values": {"mean_charges_e": {"Hf": 1.72, "Zr": 1.19, "N": -2.02}, "mean_basin_volumes_Å3": {"Hf": 13.2, "Zr": 15.8, "N": 12.1}}, "ground_state": {"method": "r²SCAN", "program": "our DFT code", "energy_above_hull_meV_per_atom": 46, "magnetic_order": "none"}, "run_times": {"this_property": ["Our DFT code, r²SCAN single point with Bader charges (9 atoms, 768 k-points): 27 s on 4 vCPUs (AMD EPYC)."]}}